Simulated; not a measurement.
{"formula": "CaPtO3", "space_group": "Cmcm", "property": "the elastic constants, and the bulk, shear and Young's moduli", "method": {"name": "small strains, starting from the crystal as relaxed in optB86b-vdW", "program": "VASP 6.6.1", "run_in": "optB86b-vdW", "as_run": ["VASP strained the relaxed crystal, in optB86b-vdW."], "in_general": "The cell is strained slightly along each independent direction, its atoms are relaxed, and the elastic constants are read from the stresses, in the ground state's own method and magnetic order. The moduli are Hill's means for a dense polycrystal at 0 K. They say how a perfect crystal gives at first, and nothing of when it yields or breaks. Our DFT code, VASP or ABINIT gives the forces and stresses, and our own scripts fit the constants to them. Outside our DFT code they also relax the atoms, and they correct VASP's stress for its cutoff."}, "notes": ["VASP strained the relaxed crystal, in optB86b-vdW."], "values": {"bulk_modulus_in_GPa": 161, "shear_modulus_in_GPa": 75, "Young's_modulus_in_GPa": 195}, "structure": {"cell": {"a": 3.158, "b": 9.86, "c": 7.372}, "sites": [["Ca", "4c", 0, 0.2494, 0.25], ["Pt", "4a", 0, 0, 0], ["O", "4c", 0, 0.9156, 0.25], ["O", "8f", 0, 0.3707, 0.5469]], "relaxed_in": "optB86b-vdW", "starting_structure": "a measured one from the Crystallography Open Database"}, "notes_on_the_results": {"notes": ["Elastic constants in GPa (atoms relaxed under strains of about 1%, x along a and y in the plane of a and b): C₁₁ = 347, C₁₂ = 97.4, C₁₃ = 66.9, C₂₂ = 219, C₂₃ = 125, C₃₃ = 315, C₄₄ = 68.4, C₅₅ = 46.1, C₆₆ = 88.6.", "A polycrystal, by Hill's mean: bulk modulus 161 GPa, shear modulus 75.1 GPa, Young's modulus 195 GPa, Poisson's ratio 0.30."]}, "run_times": {"this_calculation": ["The learned potential PET-OMat, finite-difference Hessian to precondition DFT's relaxation, 7 runs (10 atoms): 8 to 9 s each on 4 vCPUs (Intel Xeon), summing to 59 s.", "VASP, optB86b-vdW relaxation in a fixed cell for the elastic constants, 7 runs (10 atoms, 162 k-points): from 1.7 min (2 steps) to 3.8 min (3 steps) on 16 vCPUs, summing to 20 min.", "Together these used 5.5 vCPU-hours."]}}